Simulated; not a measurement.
{"formula": "Ca2FePt3Si4", "space_group": "P-4m2", "property": "magnetocrystalline anisotropy and orbital moments", "method": {"name": "r²SCAN with spin–orbit coupling, in the projected form, by second variation, summed by tetrahedra", "program": "dft", "known_error": "On 20 ferromagnetic metals in our tests, given their measured structures and orders, it had the measured easy direction for 16 and the anisotropy constant within a factor of two for 10, but another order can reverse its sign. r²SCAN has no unique form for spins that can tilt. On 60 random magnets with small cells, in the DFT code but with smearing, older PAW data and coarser k-meshes, the spin–orbit part in its multicollinear form, which we trust less, differed from the projected form's by a median of 21%, and had the other sign for 6. In the projected form, second variation came within 10% of self-consistent runs for 56 of the 58 of those that had both."}, "notes": ["In the calculated order, spins are opposed in all of the Fe–Fe pairs at 4.13 Å and in none at 5.84 Å. The real crystal's pattern can be another.", "With so heavy an element, second variation can be a third off a self-consistent result.", "The anisotropy is for 0 K, and includes the dipolar energy. We haven't tested the orbital moments against measurements.", "An element's sites are numbered as they come in the structure.", "The remaining notes are on the crystal's structure and ground state.", "r²SCAN puts the magnetic metals Cr, Fe and Co too low in energy beside many of their compounds, so one that has been made can seem unstable, most of all where that element is among its competing phases.", "r²SCAN can give a metal moments that are too large, or that the real one lacks, and can choose the wrong order."], "values": {"anisotropy_constant_MJ_per_m3": 1.56, "anisotropy_energy_meV_per_magnetic_atom": 1.7, "easy_axis": "c", "direction_is_clear_of_the_k_point_error": true, "orbital_moments_μB": {"spins along c": {"Fe": 0.017, "Si2": 0.005}, "spins along a": {"Fe": 0.115, "Si2": -0.005}}}, "structure": {"cell": {"a": 4.126, "c": 10.039}, "sites": [["Ca", "2g", 0, 0.5, 0.2493], ["Fe", "1a", 0, 0, 0], ["Pt", "1b", 0.5, 0.5, 0], ["Pt", "2g", 0, 0.5, 0.6274], ["Si", "1c", 0.5, 0.5, 0.5], ["Si", "1d", 0, 0, 0.5], ["Si", "2g", 0, 0.5, 0.8722]], "relaxed_in": "r²SCAN", "starting_structure": "a calculated one from the Alexandria database"}, "ground_state": {"method": "r²SCAN", "program": "dft", "energy_above_hull_meV_per_atom": 19, "magnetic_order": "antiferromagnetic"}, "notes_on_the_results": {"notes": ["Spin–orbit coupling is added to the collinear state by second variation. In r²SCAN the spin moments within atomic spheres are Fe ±2.54 μB.", "The easy axis is c. Spins at right angles to it, along a, cost 1.66 meV per magnetic atom more, so K = 1.56 MJ/m³, to within about 0.06 from the k-points and how they are summed.", "In meV per magnetic atom, the energy along a less that along c is made of +1.63 from spin–orbit coupling in second variation with smearing, +0.02 from removing the smearing and +0.01 from the dipolar fields between the atoms (without a sample's shape). Half the change in each element's spin–orbit energy is Ca −0.01, Fe −0.58, Pt +2.00, Si +0.01. That splits what two elements cause together equally between them, and would add up to the first part if second order were exact.", "Orbital moments are means over a site's atoms, projected on orthogonalised (Löwdin) atomic orbitals, in second variation, and positive where parallel to the atom's spin.", "The dipolar part is summed over the spin density of the run without spin–orbit coupling. It leaves out each atom's field on itself, taking an atom to be all the points that lie nearest to it.", "In its projected form, r²SCAN sees the spin density only along the direction that is being tested, so a tilt of the spins away from that direction has no exchange field.", "The finest k-mesh has 1,024 points. The directions' energies are summed on it by tetrahedra, which have no smearing but converge more slowly with the k-mesh. The density, the spin and orbital moments and the elements' shares have a Gaussian smearing of 0.1 eV. The PAW data and the cutoff, of 627 eV, are the defaults of the DFT code."]}, "run_times": {"this_property": ["r²SCAN single point (20 atoms, 128 k-points, spin-polarised): 3.3 min on 8 vCPUs (Intel Xeon).", "NumPy and SciPy, dipolar sum over the spin density: 36 s on 8 vCPUs (Intel Xeon).", "r²SCAN single point with force-theorem magnetic anisotropy, continued from the converged state, 2 runs (20 atoms, 128 k-points, spin-polarised): 4.8 min and 27 min (1,024-point k-mesh for the non-self-consistent bands) on 8 vCPUs (Intel Xeon).", "Together these used 4.8 vCPU-hours."]}}